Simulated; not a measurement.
{"fragment": "Al(CH3CH(CH2)CH3)2Cp", "formula": "AlC13H23", "abbreviations": {"CH3CH(CH2)CH3": "isobutyl, C4H9", "Cp": "cyclopentadienyl, C5H5"}, "face": "D0₂₃-ZrAl₃(110)", "about": "Part of a network of reactions for the thermal atomic layer deposition of ZrAl3 on itself. The slab was cut from the crystal at rev-vdW-DF2's lattice (a = 4.007, c = 17.296 Å), and is 8.6 Å thick, with its lowest 57% of atoms held and Al outermost. In rev-vdW-DF2 it had the lowest surface energy of 26 endings of 5 low-index faces that aren't polar, each in its smallest cell, at chemical potentials midway between those of the film's equilibria with its two neighbouring solids. In rev-vdW-DF2's tests of this slab with Cl, CO and an adatom, a finer k-mesh than the energies' moved an energy of adsorption by up to 0.03 eV (1.9%), a wider cell (where the site was the same) by 0.01 eV (0.7%), and more held layers by 0.05 eV (3.6%), where the percentages are of those energies' mean size. The film is taken to be this form of the crystal, though it may grow in another, or be amorphous.", "method": "Plane-wave PAW DFT. rev-vdW-DF2 made the structures and vibrations, from starts that learned potentials proposed, and r²SCAN+rVV10, optB88-vdW and RPBE are single points on those structures. optB88-vdW is close kin to rev-vdW-DF2, so their agreement shows little, and RPBE has no dispersion, so it binds large fragments too weakly. A star marks what is adsorbed. Each fragment is alone in its cell on a clean face, where a film that grows is crowded and rough. Energies are electronic, with no zero-point energy unless they say so. The slab is Al110Zr30, with its lowest 80 atoms held, in a cell of 2.45 nm² by 27.5 Å, with a dipole correction. Its k-mesh is 2×2 shifted for structures and 2×2 shifted for energies, which are extrapolated from a Gaussian smearing of 0.2 eV. Each energy had a search for lower electronic states. rev-vdW-DF2's also tested for a magnet, and the other methods have spin only where it found one. Free molecules and solids were relaxed in rev-vdW-DF2 too, in cells and meshes of their own, and each method has one cutoff for them and the slab. Atoms count as bonded within 1.22 times the sum of their covalent radii plus 0.1 Å, and hollows of different stacking aren't told apart. Wavenumbers are with the slab held still, so by the reduced mass the stretch of a bond to one of its atoms is too low, by up to about half where that atom is much the lighter.", "search": "The learned potential PET-MAD relaxed 112 starts, which were made by docking it at random sites. It then tried 96 changes to the lowest. Another learned potential relaxed 144 more starts. DFT relaxed 4 of the proposed structures.", "known_errors": ["Against 9 binding energies of H, O and small molecules on Ru, Rh and Ir, derived from measurements, the mean absolute error was 0.33 eV (29% of the mean size) in rev-vdW-DF2, 0.49 (43%) in r²SCAN+rVV10, 0.33 (29%) in optB88-vdW and 0.29 (25%) in RPBE. In rev-vdW-DF2, all of them were too strong. RPBE's error is mostly that of NH₃ and two alkanes, which it binds too weakly or not at all. In rev-vdW-DF2, 7 differences between them of over 0.2 eV (0.61 on average) were 25% off, and 100% had the right sign. So rev-vdW-DF2 missed our pass mark (0.2 eV and 25%, with differences under 50% off and 85% right in sign). Trends between faces are barely tested. No measured case had a halogen, a precursor or a large ligand, or was on Mo or a compound.", "In all 26 whole reactions that were checked against tabulated enthalpies (of metal halides, carbonyls and RuO₄), all four methods put the way from the gaseous precursor to the film too far uphill, by a mean 1.6 to 1.9 eV a molecule (47% to 57% of the mean size). Their spread doesn't show this error, and how it's shared among the steps is unknown.", "A random 75 early fragments were searched again, about three times as hard and from another seed. In rev-vdW-DF2 that found a state over 0.1 eV lower (3% of a mean formation energy) in 6 of them, by at most 0.8 eV. The larger ones among them had had about 50 to 65 starts on PET-MAD, where later ones have 112."], "first_starts_that_became_something_else_on_PET-MAD": {"Al(CH3CH(CH2)CH3)(Cp)* + CH3CH(CH2)CH3*": 3, "Al(CH3CH(CH2)CH3)2* + (Cp)*": 1, "Al(CH3CH(CH3)CH2CHCHCHCHCH)(CH3CH(CH2)CH3)*": 1}, "adsorption_energy_eV": {"reaction": "Al(CH3CH(CH2)CH3)2Cp(g) → Al(CH3CH(CH2)CH3)2(Cp)*", "rev-vdW-DF2": -1.37, "r²SCAN+rVV10": -1.34, "optB88-vdW": -1.41, "RPBE": 0.57, "range": "1.98 eV, 169% of their mean size (0.07 eV without RPBE)", "signs": "differ, but only by RPBE's"}, "formation_energy_eV": {"reaction": "Al(solid) + 13 CH4(g) → Al(CH3CH(CH2)CH3)2(Cp)* + 14.5 H2(g)", "rev-vdW-DF2": 9.53, "r²SCAN+rVV10": 10.92, "optB88-vdW": 9.25, "RPBE": 13.42, "range": "4.17 eV, 39% of their mean size (1.67 eV without RPBE)", "signs": "agree"}, "desorption": {"about": "Whole, by detailed balance with an ideal gas, assuming that every collision sticks with no barrier, on 15 sites a nm². It may react sooner. The adsorbate's atoms vibrate harmonically on a rigid slab, with imaginary modes and those under 50 cm⁻¹ raised to that, which understates the entropy of what is loosely bound.", "°C": [200, 300, 400], "rev-vdW-DF2_zero_point_change_on_adsorbing_eV": -0.03, "free_energy_of_adsorption_at_10_Pa_eV": {"rev-vdW-DF2": [0.1, 0.4, 0.7], "r²SCAN+rVV10": [0.12, 0.43, 0.72], "optB88-vdW": [0.05, 0.35, 0.65]}, "log10_rate_constant_per_s": {"rev-vdW-DF2": [4.8, 7.2, 8.9], "r²SCAN+rVV10": [5.1, 7.4, 9.1], "optB88-vdW": [4.3, 6.8, 8.5], "range": [0.8, 0.6, 0.6]}, "unbound_at_this_structure_or_too_weakly_bound_for_a_rate_in": ["RPBE"]}, "in_rev-vdW-DF2": {"bonded": "Al to 2 Al and 1 Zr; C to 1 Al (×2)", "bonds_to_the_slab_Å": {"Al1–Al(s)": [2.88, 3.0], "Al1–Zr(s)": [3.1], "C28–Al(s)": [2.33], "C32–Al(s)": [2.53]}, "own_bonds_Å": {"Al1–C2": 2.06, "C2–C5": 1.53, "C5–C7": 1.53, "C5–C11": 1.53, "Al1–C15": 2.05, "C15–C18": 1.55, "C18–C20": 1.53, "C18–C24": 1.53, "C28–C30": 1.43, "C30–C32": 1.4, "Al1–C34": 2.51, "C32–C34": 1.44, "C28–C36": 1.42, "C34–C36": 1.41}, "bader_charge_e": -0.83, "bader_charges_e": {"Al1": 1.48, "C2": -0.66, "C5": 0.07, "C7": 0.02, "C11": 0.01, "C15": -0.65, "C18": 0.07, "C20": 0.02, "C24": 0.02, "C28": -0.34, "C30": -0.12, "C32": -0.23, "C34": -0.24, "C36": -0.07}, "work_function_eV": {"clean": 4.21, "with_it": 3.99}, "d_band_centre_of_the_bonded_atoms_when_clean_eV": 1.24, "largest_move_of_a_slab_atom_Å": 0.15, "wavenumbers_cm-1": "32 38 46 57 58 66 79 88 89 111 113 120 136 165 168 178 202 209 223 231 234 254 262 310 336 378 391 414 421 540 566 568 577 585 636 724 735 759 801 810 815 826 848 872 887 889 927 929 941 947 980 985 998 1005 1045 1046 1052 1058 1104 1140 1141 1154 1155 1190 1195 1238 1267 1277 1289 1313 1339 1340 1340 1349 1359 1361 1380 1392 1408 1420 1422 1428 1429 1434 1444 1445 1450 1451 2753 2784 2830 2854 2870 2893 2901 2911 2924 2929 2957 2977 2982 2982 2988 2990 3027 3038 3095 3109 3113 3132 3149", "poses_and_their_eV_above_it_on_the_structures_mesh": [["Al to 2 Al and 1 Zr; C to 1 Al (×2)", 0.0], ["Al to 2 Al and 1 Zr; C to 1 Al", 0.16], ["Al to 1 Zr; C to 1 Al", 0.24]], "structure_Å": "Al1 0.00 0.00 1.63; C2 0.79 -1.66 2.55; H3 0.42 -1.47 3.59; H4 0.13 -2.50 2.22; C5 2.22 -2.20 2.65; H6 2.65 -2.23 1.62; C7 3.15 -1.32 3.47; H8 2.77 -1.19 4.50; H9 3.26 -0.33 3.01; H10 4.15 -1.76 3.54; C11 2.23 -3.64 3.20; H12 1.61 -4.31 2.57; H13 3.25 -4.05 3.23; H14 1.82 -3.66 4.22; C15 -1.79 0.24 2.59; H16 -1.49 0.52 3.63; H17 -2.26 1.16 2.18; C18 -2.89 -0.84 2.74; H19 -3.10 -1.32 1.76; C20 -4.21 -0.20 3.19; H21 -4.09 0.27 4.18; H22 -4.54 0.58 2.49; H23 -5.02 -0.95 3.26; C24 -2.51 -1.98 3.69; H25 -2.25 -1.58 4.69; H26 -1.66 -2.56 3.32; H27 -3.36 -2.67 3.82; C28 0.80 3.73 2.23; H29 0.37 4.73 2.13; C30 2.19 3.42 2.08; H31 2.94 4.10 1.68; C32 2.41 2.14 2.60; H33 3.39 1.69 2.76; C34 1.16 1.65 3.12; H35 1.06 0.79 3.78; C36 0.20 2.65 2.93; H37 -0.84 2.62 3.25; Zr(s) 0.25 0.66 -1.39; Al(s) 0.30 -2.07 -0.35; Al(s) -2.18 -0.53 -0.35; Al(s) 0.03 3.15 0.10; Al(s) 2.53 1.57 0.13"}, "doubts": ["Some of these results are doubtful; see the notes after them."], "notes_on_the_results": {"doubts": ["In DFT 1 of its 4 starts didn't stay whole, and the lowest of those became Al(CH3CH(CH2)CH3)* + CH3CH(CH2)CH3* + (Cp)*, so this minimum may be a high and short-lived one, whose energy is no guide to how strongly the face binds it."]}, "run_times": ["a search for a fragment's poses with the learned potential PET-MAD (177 atoms): 2,653 s on 16 vCPUs (AMD EPYC).", "relaxations with a learned potential, and not DFT (177 atoms): 42 s on one shared H100.", "rev-vdW-DF2 relaxation of a slab, 5 runs (140 to 177 atoms): 65 to 1,290 s each on 16 vCPUs (AMD EPYC, Intel Xeon).", "rev-vdW-DF2 single point on a slab, with a search for lower electronic states, 3 runs (140 to 177 atoms): 54 to 376 s each on 16 vCPUs (AMD EPYC).", "r²SCAN+rVV10 single point on a slab, with a search for lower electronic states, 2 runs (140 to 177 atoms): 318 to 425 s each on 16 vCPUs (Intel Xeon).", "optB88-vdW single point on a slab, with a search for lower electronic states, 2 runs (140 to 177 atoms): 87 to 135 s each on 16 vCPUs (Intel Xeon).", "RPBE single point on a slab, with a search for lower electronic states, 2 runs (140 to 177 atoms): 33 to 74 s each on 16 vCPUs (AMD EPYC, Intel Xeon).", "rev-vdW-DF2 force constants of an adsorbate by finite differences in the DFT code, 7 runs (177 atoms): 920 to 3,815 s each on 16 vCPUs (AMD EPYC, Intel Xeon)."]}